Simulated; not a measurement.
{"formula": "Te2O5", "space_group": "P2_1", "property": "point defect", "of": {"defect": "S on O's site", "site": ["O", "2a", 0.1223, 0.3467, 0.4885]}, "method": {"name": "r²SCAN supercell at one k-point, searched from several starting structures in PBEsol, corrected for its size, and set against HSE06's band edges", "program": "VASP 6.6.1, with our DFT code for the band edges and the permittivity, and pydefect 0.10.1 for the correction", "known_error": "This sort of defect wasn't checked systematically, but donors' levels deeper than 0.1 eV were 0.4 eV from measured ones on average, and anion vacancies' 0.6 eV; formation energies were 0.5 eV off for Schottky and Frenkel pairs, nearly all in halides, and a like calculation of neutral oxygen vacancies was 0.8 eV off."}, "notes": ["An electron that might trap itself beside it wasn't sought. Only the nearest neighbours are listed, so longer bonds may be left out.", "The remaining notes are on the crystal's structure and ground state.", "The gap in r²SCAN is typically 20 to 30% too narrow, by our tests."], "caution": "Some of these results are doubtful; see the notes after them.", "structure": {"cell": {"a": 5.411, "b": 4.73, "c": 8.029, "beta": 103.83}, "sites": [["Te", "2a", 0.1378, 0, 0.3785], ["Te", "2a", 0.2562, 0.3866, 0.0106], ["O", "2a", 0.0336, 0.6477, 0.0966], ["O", "2a", 0.1223, 0.3467, 0.4885], ["O", "2a", 0.1676, 0.5798, 0.7932], ["O", "2a", 0.333, 0.2078, 0.2238], ["O", "2a", 0.4692, 0.1464, 0.9085]], "relaxed_in": "r²SCAN", "starting_structure": "a measured one from the Crystallography Open Database"}, "values": {"stable_charges": null, "transition_levels": null, "formation_energy_with_fermi_level_at_valence_band_top_eV": null, "formation_energy_with_fermi_level_in_mid_gap_eV": null}, "ground_state": {"method": "r²SCAN", "program": "our DFT code", "energy_above_hull_meV_per_atom": 0, "magnetic_order": "none"}, "notes_on_the_results": {"notes": ["Charges from +4 to −2 were calculated, in a supercell of 56 atoms whose images lie 9.5 Å apart. There, at one mean-value k-point, away from Γ, VASP relaxed 25 defect structures with PBEsol, and then, with r²SCAN, the best at each charge that the defect held. A relaxation stops, often at its first step in the second functional, once it is predicted to gain under 4 meV more in the first or 8 meV in the second, and that gain is counted. One that runs out of steps may have up to 50 meV left. The size correction (after Kumagai and Oba) uses a static permittivity of 8.6 to 18.9 by axis. Of three sites it is on the one that is lowest at a charge of 0, by 0.61 and 0.85 eV in PBEsol. Its other charges were started only there, and on another site its levels may differ. Of the five sites that O has, only three were calculated.", "The band edges are HSE06's, by our DFT code, 3.2 eV apart. Aligned by the mean electrostatic potential, HSE06's valence-band top lies 0.56 eV below r²SCAN's, and its conduction-band bottom 0.25 eV above r²SCAN's, whose gap is 2.36 eV with the supercell's settings. These values leave out spin–orbit coupling, which hardly changes the ground state's gap. Unless it is said below, a deep level stays put while those edges move, so its depth changes by that edge's shift.", "The defect's levels aren't settled, since at a charge of +4 the whole cell rearranged. Started from the same rearrangement, the perfect supercell gains nothing that matters in PBEsol, so the rearrangement is the defect's own, and reaches too far for this cell.", "The study goes on without counting those runs of the defect, so none of the numbers below is settled. As the Fermi level rises through the gap, the defect's charge goes from +4 to +3, then +2, then 0. (+4/+3) lies 0.69 eV above the valence-band top and 2.48 eV below the conduction-band bottom. (+3/+2) lies 1.11 eV above the valence-band top and 2.06 eV below the conduction-band bottom. (+2/0) lies 1.57 eV above the valence-band top and 1.59 eV below the conduction-band bottom. It takes more than one electron at once (negative U), and there the charge +1 lies 0.18 eV higher with its hole self-trapped (and its self-interaction taken out).", "At a charge of 0, it has 2 Te at 2.32 to 2.54 Å and 1 O at 2.73 Å, where O had 2 Te at 1.87 to 2.09 Å and 1 O at 2.64 Å, and lies 0.7 Å off the site. At a charge of +2, it has 1 O at 1.68 Å, where O had 2 Te at 1.87 to 2.09 Å, and lies 1.1 Å off the site, and one Te atom has moved 0.8 Å away from the defect's site. At a charge of +3, with one unpaired electron and 54% of the atoms' spin on one S, it has 1 O at 1.59 Å, where O had 2 Te at 1.87 to 2.09 Å, and lies 1.4 Å off the site, and one Te atom has moved 1.1 Å away from the defect's site. At a charge of +4, it has 1 O at 1.56 Å, where O had 2 Te at 1.87 to 2.09 Å, and lies 1.7 Å off the site, and one Te atom has moved 1.1 Å away from the defect's site.", "Formation energy, not settled: 5.91 eV with the Fermi level in mid-gap (0.96 eV at the valence-band top and 5.91 eV at the conduction-band bottom), with chemical potentials, counted from the elements at 0 K, of −3.93 eV for S and −0.60 eV for O, in equilibrium with solid Te₄O₉ from the Materials Project and solid Te₂SO₇ from the Materials Project. By these energies the crystal can't form from O₂ at 1000 K and 1 bar (−1.10 eV for O), so the growth that needs the least of that gas is taken, whether or not it is the best.", "At a charge of +1 the defect can capture an electron from the conduction-band bottom, which frees 1.77 eV. Its luminescence isn't settled, since its levels aren't, so these numbers are only for information. The atoms then move, by 3.4 amu^½ Å in mass-weighted distance, and give 0.82 eV to phonons, so the emission peaks at 0.95 eV. Of that relaxation, 0.30 eV is the correction for the cell's size, mostly for the ions' polarisation beyond it. The motion and its forces are only those within the cell. By the forces that set off that motion, the phonons' mean energy is 46 meV, and so the Huang–Rhys factor is 18. That makes the band 0.46 eV wide at half its height in the cold, and 0.54 eV at 300 K. The two states' parabolas cross 0.28 eV up, which is the classical barrier to capture without light. Any error in HSE06's gap passes into these energies. This capture is at the level (+1/0), 1.39 eV above the valence-band top and 1.77 eV below the conduction-band bottom. That isn't among the levels above, since the state at a charge of +1 misses being stable by 0.18 eV where it comes nearest. In that state the hole traps itself. 55% of its orbital is on one S, with 24% in all on two O nearby. The S's 2 bonds to Te, of 2.32 to 2.54 Å, lengthen by between 0.05 and 0.19 Å.", "At a charge of +4 at least one starting structure didn't settle, or rearranged the whole cell, and is left out.", "These further numbers aren't settled. Another state at a charge of +4 isn't counted, since the whole cell rearranged. If it is counted, then by r²SCAN's own states, at +4, +3, +2, +1 and 0, without the trapped one, (+4/+2) lies 1.25 eV above the valence-band top."]}, "run_times": {"this_property": ["Our DFT code, r²SCAN single point (14 atoms, 48 k-points): 6 s on 4 vCPUs (AMD EPYC).", "Our DFT code, HSE06 single point with band energies (14 atoms, 48 k-points, bands at 2 k-points): 53 s on 16 vCPUs (AMD EPYC).", "Our DFT code, r²SCAN single point with band energies (14 atoms, 90 k-points, bands at 4 k-points): 9 s on 4 vCPUs (AMD EPYC).", "Our DFT code, r²SCAN DFPT Γ-point phonons, permittivity and Born charges with their ground state (14 atoms, 80 k-points, 80-point k-mesh for the density and further k-points of its own for the field's response): 26 s on 16 vCPUs (AMD EPYC).", "pydefect, finite-size charge corrections, 42 runs: 2 to 4 s each on 4 vCPUs, summing to 1.8 min.", "Its runs, timed or not, include those on the perfect crystal, and any on an element, but not those behind its hull of competing phases."]}}